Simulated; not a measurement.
{"formula": "KLi2VCl6", "space_group": "R-3", "property": "Bader charges", "method": {"name": "r²SCAN+U+rVV10 (U = 1 eV on V), with Bader's analysis of the density", "program": "our DFT code", "known_error": "In our tests on over 100 crystals, our DFT code's and VASP's mean charges of an element differed by 0.01 e in the median, and by about 0.3 e at most, in perchlorates, where our DFT code's match a calculation with all the electrons."}, "notes": ["A Bader charge is not an oxidation state: in a salt it's usually smaller, and in an alloy it also counts how the atoms share the space.", "Our own script averages the atoms' charges, and gives any maximum of the density on a bond between two like atoms of a non-metal or metalloid to those atoms.", "The remaining notes are on the crystal's structure and ground state.", "In our tests on five chlorides and bromides, the gap in r²SCAN with a U was up to 1.5 eV too narrow.", "r²SCAN+U+rVV10 can choose the wrong magnetic order, or give one to a crystal that really has none."], "caution": "The crystal's structure or ground state is in some doubt; see the notes after the results.", "structure": {"cell": {"a": 6.24, "c": 21.698}, "sites": [["K", "3a", 0, 0, 0], ["Li", "6c", 0, 0, 0.1712], ["V", "3b", 0, 0, 0.5], ["Cl", "18f", -0.0009, 0.3155, 0.5627]], "relaxed_in": "r²SCAN+U+rVV10 (U = 1 eV on V)", "starting_structure": "a calculated one from the Alexandria database"}, "values": {"mean_charges_e": {"K": 0.88, "Li": 0.91, "V": 1.8, "Cl": -0.75}, "mean_basin_volumes_Å3": {"K": 21.5, "Li": 3.5, "V": 9.3, "Cl": 30.5}}, "ground_state": {"method": "r²SCAN+U+rVV10", "program": "our DFT code", "energy_above_hull_meV_per_atom": 13, "magnetic_order": "ferromagnetic", "kind_of_order_is_decided_in_this_method": false}, "notes_on_the_results": {"notes": ["The basins leave out 9% of the cell, where the density is under 0.001 electrons per bohr³.", "The remaining notes are on the crystal's structure and ground state.", "The magnetic order is undecided, since the lowest states are too close to rank with confidence.", "The gap depends on the order: in r²SCAN+U+rVV10 and on the same k-points, another state, with opposed spins and no net moment, has a gap that is 0.14 eV wider."]}, "run_times": {"this_property": ["Our DFT code, r²SCAN+U+rVV10 single point with Bader charges (10 atoms, 200 k-points, spin-polarised): 10 s on 16 vCPUs (AMD EPYC)."]}}